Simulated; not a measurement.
{"formula": "RbNa3S2", "space_group": "C2/m", "property": "band gap", "method": {"name": "HSE06, without phonons or spin–orbit coupling, but for the values that name the coupling", "program": "dft", "known_error": "In our tests on 150 semiconductors to which it gave 1 to 4 eV, HSE06 missed the measured gap by 0.3 eV on average, and was up to about 1 eV too narrow in ionic ones."}, "notes": ["Coordinates of k are in the reciprocal axes of the conventional cell."], "values": {"band_gap_eV": 2.89, "gap_type": "direct", "valence_top_at": "Γ", "conduction_bottom_at": "Γ", "least_direct_gap_eV": 2.89, "band_gap_with_spin_orbit_eV": 2.89}, "structure": {"cell": {"a": 17.977, "b": 4.47, "c": 11.106, "beta": 101.03}, "sites": [["Rb", "2a", 0, 0, 0], ["Rb", "4i", 0.1613, 0, 0.7107], ["Na", "2d", 0, 0.5, 0.5], ["Na", "4i", 0.0447, 0, 0.3177], ["Na", "4i", 0.217, 0, 0.396], ["Na", "4i", 0.324, 0, 0.0362], ["Na", "4i", 0.3789, 0, 0.7908], ["S", "4i", 0.1896, 0, 0.1353], ["S", "4i", 0.357, 0, 0.5391], ["S", "4i", 0.463, 0, 0.2134]], "relaxed_in": "r²SCAN+rVV10", "starting_structure": "a calculated one from the Alexandria database"}, "ground_state": {"method": "r²SCAN+rVV10", "program": "dft", "energy_above_hull_meV_per_atom": 70, "band_gap_eV": 2.37, "magnetic_order": "none"}, "notes_on_the_results": {"notes": ["The valence bands are as high at the zone-boundary point k = (1, 0, −0.5), to within 0.01 eV.", "Spin–orbit coupling doesn't change the gap in r²SCAN on this structure, and so is taken not to change HSE06's."]}, "run_times": {"this_property": ["HSE06 single point with band energies (18 atoms, 25 k-points, bands at 6 k-points): 37 s on 16 vCPUs (Intel Xeon).", "r²SCAN single point (18 atoms, 25 k-points): 10 s on 4 vCPUs (Intel Xeon).", "r²SCAN single point (18 atoms, 108 k-points): 11 s on 16 vCPUs (Intel Xeon).", "r²SCAN single point with band energies, 2 runs (18 atoms, 25 k-points): 5 s (bands at 22 k-points) and 8 s (bands at 63 k-points) on 16 vCPUs (Intel Xeon).", "r²SCAN+SOC single point with band energies (18 atoms, 25 k-points, with a search for the band edges over many further k-points): 23 s on 16 vCPUs (Intel Xeon).", "Together these used 23 vCPU-minutes.", "Of these, the runs added for a study of the band edges with spin–orbit coupling (methods run: r²SCAN, r²SCAN+SOC) used 13 vCPU-minutes.", "A calculation may also rest on runs that weren't added for it."]}}